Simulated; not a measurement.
{"formula": "Y2ScAg3", "space_group": "P4/mmm", "property": "Bader charges", "method": {"name": "r²SCAN, with Bader's analysis of the density", "program": "our DFT code", "known_error": "In our tests on over 100 crystals, our DFT code's and VASP's mean charges of an element differed by 0.01 e in the median, and by about 0.3 e at most, in perchlorates, where our DFT code's match a calculation with all the electrons."}, "notes": ["Sites are numbered by element in the order of the structure's list, and are given only where an element's atoms differ by 0.05 e or more.", "A Bader charge is not an oxidation state: in a salt it's usually smaller, and in an alloy it also counts how the atoms share the space.", "Our own script averages the atoms' charges, and gives any maximum of the density on a bond between two like atoms of a non-metal or metalloid to those atoms.", "Electrons between the atoms, as in an electride, count as an atom's unless the density has a maximum there."], "values": {"mean_charges_e": {"Y": 1.58, "Sc": 1.54, "Ag": -1.57}, "charges_of_unlike_sites_e": {"Ag1": -1.6, "Ag2": -1.55}, "mean_basin_volumes_Å3": {"Y": 17.1, "Sc": 12.4, "Ag": 29.4}}, "structure": {"cell": {"a": 3.554, "c": 10.67}, "sites": [["Y", "2g", 0, 0, 0.3268], ["Sc", "1a", 0, 0, 0], ["Ag", "1d", 0.5, 0.5, 0.5], ["Ag", "2h", 0.5, 0.5, 0.1478]], "relaxed_in": "r²SCAN", "starting_structure": "a calculated one from the Alexandria database"}, "ground_state": {"method": "r²SCAN", "program": "our DFT code", "energy_above_hull_meV_per_atom": 10, "magnetic_order": "none"}, "run_times": {"this_property": ["Our DFT code, r²SCAN single point with Bader charges (6 atoms, 726 k-points): 18 s on 4 vCPUs (AMD EPYC)."]}}